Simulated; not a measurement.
{"step": "SiHCl3* → SiCl3* + H*", "covered_by": "CO*, 10 in the cell, or 8.6 a nm²", "face": "NiSi(111)", "about": "Part of a network of reactions for the thermal atomic layer deposition of NiSi on itself. The slab was cut from the crystal at rev-vdW-DF2's lattice (a = 5.156, b = 3.364, c = 5.600 Å), and is 8.2 Å thick, with its lowest 57% of atoms held and Ni and Si outermost. In rev-vdW-DF2 it had the lowest surface energy, by only 1 to 3%, of 39 endings of 9 low-index faces that aren't polar, each in its smallest cell, at chemical potentials midway between those of the film's equilibria with its two neighbouring solids. In rev-vdW-DF2's tests of this slab with Cl, CO and an adatom, a finer k-mesh than the energies' moved an energy of adsorption by up to 0.01 eV (0.8%), a wider cell (where the site was the same) by 0.009 eV (0.7%), and more held layers by 0.03 eV (2.3%), where the percentages are of those energies' mean size.", "method": "Plane-wave PAW DFT in our DFT code. rev-vdW-DF2 made the structures and vibrations, from starts that learned potentials proposed, and r²SCAN+rVV10, optB88-vdW and RPBE are single points on those structures. optB88-vdW is close kin to rev-vdW-DF2, so their agreement shows little. RPBE has no dispersion, so it binds large fragments too weakly, to the slab and to each other. A star marks what is adsorbed. Energies are electronic, with no zero-point energy unless they say so. PET-MAD ran with D3 dispersion. The slab is Ni42Si48, with its lowest 51 atoms held, in a cell of 1.16 nm² by 27.5 Å, with a dipole correction. Its k-mesh is 2×2 shifted for structures and 3×3 shifted for energies, which are extrapolated from a Gaussian smearing of 0.2 eV. Each energy had a search for lower electronic states. rev-vdW-DF2's also tested for a magnet, and the other methods have spin only where it found one. In a bond or a structure the slab's atoms are marked (s) and the layer's (l), and z is from the slab's highest atom under the layer alone. Atoms count as bonded within 1.22 times the sum of their covalent radii plus 0.1 Å, and hollows of different stacking aren't told apart. Wavenumbers are with the slab held still, so by the reduced mass the stretch of a bond to one of its atoms is too low, by up to about half where that atom is much the lighter. The layer is held still too, so the stretch of a heavy atom's bond to one of its light atoms can be several times too low. The layer's copies are spectators, and whatever the equation names is added to them. Every structure has that same count, which stay whole on the slab but are arranged anew, and its energy is taken against the layer alone, as its own search arranged it, which needn't be the lowest way. What is added can squeeze the spectators into the rest of a small cell, which can cost more than on a wide face at this coverage. Only a metal atom that is added, bare or in a complex, may bond to spectators, and not if one of its ligands is their like. Any other bond to one counts as another species, and so as another step. Whether such a layer would form, or last at a process's temperature, isn't tested here. Each reactant and product is at its lowest found, in a cell of its own with the whole layer. But SiHCl3* was sought by landing the free molecule, so a lower form may lie behind a barrier. A path may pass through such a form, and the values still count from the given one.", "the_layer_alone_in_rev-vdW-DF2": {"copies_by_their_bonds": {"C to 1 Ni": 6, "C to 2 Si": 2, "C to 1 Ni and 3 Si; O to 1 Si": 2}, "it_rebuilds_the_face": "It moves atoms of the slab by up to about 0.8 Å."}, "search": "The learned potential PET-MAD began 18 scans and 40 guesses with the bonds half made, tried tops in 96 further arrangements of the spectators, and refined the lowest. DFT tried 3 of its lowest paths, and a lower one may exist. Moves between sites, of the spectators too, are taken to be faster than the step.", "known_errors": ["Against 15 barriers of small molecules on Ru, Rh, Ir and NiAl, derived from measurements (three are those of functionals that match molecular beams, one of them RPBE), the mean absolute error was 0.41 eV (46% of the mean size) in rev-vdW-DF2, 0.50 (55%) in r²SCAN+rVV10, 0.35 (39%) in optB88-vdW and 0.16 (18%) in RPBE. On average rev-vdW-DF2 put the 7 from the gas 0.56 eV (77%) too low, the 5 splittings on the surface 0.29 eV (31%) too low and the 3 recombinations 0.28 eV (22%) too high. In rev-vdW-DF2, 29 differences between them of over 0.2 eV (0.87 on average) were 58% off, and 86% had the right sign. So rev-vdW-DF2 missed our pass mark (0.2 eV and 25%, with differences under 50% off and 85% right in sign). RPBE met it. Trends between faces are barely tested. No measured case had a halogen, a precursor or a large ligand, or was on Mo or a silicide.", "That check is of clean faces. Among spectators only two values were checked, water's binding among O on Ru and CO's barrier to burning among O on Rh (with 0.44 of a layer, against the measured 0.5), and the mean absolute error was 0.18 eV (20% of the mean size) in rev-vdW-DF2, 0.33 (37%) in r²SCAN+rVV10, 0.18 (21%) in optB88-vdW and 0.27 (30%) in RPBE. These are too few for a pass.", "A lower arrangement may exist. A fragment that is no step's reactant has seldom had such a start.", "Of 161 random states and tops on covered faces, a search twice as long from another seed found one lower by over 0.1 eV for 29 (18%), by 1.12 eV at most, and only a higher one for 25. It found one for 1 of the 2 that had none.", "In 14 random cases with no spin in the narrower cells, VASP's r²SCAN+rVV10 gave the saddles' heights over their two ends within 0.008 eV of this program's on average (1.0% of their mean size), and 0.04 eV at worst."], "outcome": "The top is a saddle that was converged on DFT's forces, with a negative curvature along its mode. DFT relaxations from its two sides gave the structures before and after it. Those could stop at 0.05 eV/Å, so either may be a shelf and no true minimum.", "top_above_the_reactants_eV": {"covered": {"rev-vdW-DF2": 1.92, "r²SCAN+rVV10": 1.96, "optB88-vdW": 2.01, "RPBE": 2.89, "range": "0.97 eV, 44% of their mean size (0.09 eV without RPBE)"}, "clean": {"rev-vdW-DF2": 0.3, "r²SCAN+rVV10": 0.28, "optB88-vdW": 0.36, "RPBE": 0.51}}, "top_above_the_free_molecule_eV": {"covered": {"rev-vdW-DF2": 1.54, "r²SCAN+rVV10": 1.54, "optB88-vdW": 1.46, "RPBE": 3.25, "range": "1.79 eV, 92% of their mean size (0.08 eV without RPBE)", "signs": "agree"}, "clean": {"rev-vdW-DF2": -0.11, "r²SCAN+rVV10": -0.15, "optB88-vdW": -0.13, "RPBE": 0.72}}, "rise_of_the_top_from_the_clean_face_eV": {"rev-vdW-DF2": 1.65, "r²SCAN+rVV10": 1.69, "optB88-vdW": 1.6, "RPBE": 2.53, "range": "0.93 eV, 50% of their mean size (0.09 eV without RPBE)", "signs": "agree"}, "rates": {"about": "By transition-state theory, at kT/h over the highest in free energy of the top and the two sides, with no tunnelling, diffusion or count of equivalent paths. Where two fragments meet, a constant is per site, and is to be multiplied by both coverages. The adsorbate's atoms vibrate harmonically on a rigid slab, with imaginary modes and those under 50 cm⁻¹ raised to that, which understates the entropy of what is loosely bound. They leave out the layer's own vibrations and the entropy of its arrangements. The products apart have no energy here, so no rise to them is counted.", "°C": [200, 300, 400], "forward": {"rev-vdW-DF2_zero_point_change_to_the_top_eV": -0.06, "rev-vdW-DF2_prefactor_over_the_top_at_300_°C_per_s": "2.5e+11", "log10_rate_constant_per_s": {"rev-vdW-DF2": [-8.4, -5.0, -2.5], "r²SCAN+rVV10": [-8.9, -5.4, -2.9], "optB88-vdW": [-9.4, -5.7, -3.2], "RPBE": [-18.8, -13.5, -9.8], "range": [10.4, 8.5, 7.3], "range_without_RPBE": [1.0, 0.7, 0.7]}}, "from_the_gas": {"about": "Of an ideal gas that is trapped at every collision, and then either leaves or takes this step, on 15 sites a nm². It assumes a free way to where the path begins, which may be a ready hole in the layer, so the real chance may be orders of magnitude lower.", "collisions_per_site_and_s_at_10_Pa": [6900.0, 6300.0, 5800.0], "log10_chance_per_collision_if_the_way_in_is_free": {"rev-vdW-DF2": [-21.2, -18.2, -16.1], "r²SCAN+rVV10": [-21.2, -18.2, -16.1], "optB88-vdW": [-20.3, -17.5, -15.5], "RPBE": [-39.4, -33.2, -28.9], "range": [19.1, 15.7, 13.4], "range_without_RPBE": [0.9, 0.7, 0.6]}}}, "in_rev-vdW-DF2": {"apart": {"SiHCl3*": "it lies clear of the slab", "H*": "H to 1 Si"}, "along_the_path": {"before": {"eV_against_the_top_on_the_structures_mesh": -1.89, "parting_Si2–H3_Å": 1.47, "bonded": "it lies clear of the slab"}, "top": {"eV_against_the_top_on_the_structures_mesh": 0.0, "parting_Si2–H3_Å": 1.72, "bonded": "Si to 1 Si; H to 1 Si"}, "after": {"eV_against_the_top_on_the_structures_mesh": -0.28, "parting_Si2–H3_Å": 2.52, "bonded": "Si to 1 Si; H to 1 Si"}}, "at_the_top": {"bonds_to_the_slab_Å": {"Si2–Si(s)": [2.88], "H3–Si(s)": [1.64]}, "own_bonds_Å": {"Cl1–Si2": 2.1, "Si2–H3": 1.72, "Si2–Cl4": 2.08, "Si2–Cl5": 2.07}, "bader_charge_e": -0.47, "bader_charges_e": {"Cl1": -0.69, "Si2": 2.19, "H3": -0.58, "Cl4": -0.69, "Cl5": -0.7}, "work_function_eV": {"the_layer_alone": 5.61, "with_it": 5.91}, "wavenumbers_cm-1": "80i 53 67 95 106 118 176 192 230 402 488 529 619 791 1474", "to_the_nearest_spectators_Å": ["Cl4–C(l) 2.97", "Cl1–C(l) 3.01", "Cl5–O(l) 3.10"], "structure_Å": "Cl1 0.00 0.00 3.67; Si2 -1.67 0.35 2.45; H3 -0.72 -0.48 1.28; Cl4 -2.39 2.03 3.43; Cl5 -2.95 -1.20 2.93; Si(s) -2.45 1.24 -0.17; Si(s) -0.70 -1.00 -0.27; C(l) -4.10 3.60 1.58; C(l) 2.07 0.37 1.52; O(l) -5.31 -3.21 2.72"}}, "notes": ["In RPBE the reactant lies above the free molecule at this structure, so barriers and rates from that state mean little there."], "notes_on_the_results": {"doubts": ["SiHCl3*, with the layer, moves an atom of the slab by about 0.9 Å, so it doesn't simply lie on the face as that was cut.", "H*, with the layer, moves an atom of the slab by about 0.84 Å, so it doesn't simply lie on the face as that was cut.", "The top, with the layer, moves an atom of the slab by about 0.76 Å, so it doesn't simply lie on the face as that was cut."]}, "run_times": ["a search for a fragment's layers with the learned potential PET-MAD (132 atoms): 4,384 s on 16 vCPUs (AMD EPYC).", "anneals by molecular dynamics, and relaxations with a learned potential, and not DFT (110 atoms): 133 s on one shared H100.", "relaxations with a learned potential, and not DFT (110 atoms): 2 s on one shared H100.", "rev-vdW-DF2 relaxation of a slab in our DFT code, 5 runs (110 atoms): 96 to 243 s each on 16 vCPUs (AMD EPYC, Intel Xeon).", "rev-vdW-DF2 single point on a slab in our DFT code, with a search for lower electronic states, 4 runs (110 to 115 atoms): 45 to 467 s each on 16 vCPUs (AMD EPYC, Intel Xeon).", "a search for a fragment's poses with the learned potential PET-MAD (95 atoms): 574 s on 16 vCPUs (AMD EPYC).", "a search for a step's saddles with the learned potential PET-MAD, 2 runs (95 to 115 atoms): 1,332 to 1,899 s each on 16 vCPUs (AMD EPYC, Intel Xeon).", "a search for a fragment's poses among spectators with the learned potential PET-MAD (115 atoms): 682 s on 16 vCPUs (AMD EPYC).", "rev-vdW-DF2 search for a saddle and its ends in our DFT code, with the learned potential PET-MAD choosing the steps (115 atoms): 939 s on 16 vCPUs (AMD EPYC).", "r²SCAN+rVV10 single point on a slab in our DFT code, with a search for lower electronic states, 2 runs (110 to 115 atoms): 178 to 196 s each on 16 vCPUs (AMD EPYC).", "optB88-vdW single point on a slab in our DFT code, with a search for lower electronic states, 2 runs (110 to 115 atoms): 102 to 119 s each on 16 vCPUs (AMD EPYC, Intel Xeon).", "RPBE single point on a slab in our DFT code, with a search for lower electronic states, 2 runs (110 to 115 atoms): 66 to 96 s each on 16 vCPUs (AMD EPYC, Intel Xeon).", "rev-vdW-DF2 force constants of an adsorbate by finite differences in our DFT code (115 atoms): 666 s on 16 vCPUs (Intel Xeon)."]}